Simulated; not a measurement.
{"film": "amorphous Ga–Zn oxide (Ga:Zn = 1:5)", "defect": "one added H", "method": "Plane-wave PAW DFT in VASP 6.6.1, with the potentials In_d, Ga_d_GW, Zn, O and H, at 450 eV, in a periodic amorphous cell of about 72 metal atoms, made self-consistent at the one k-point (¼, ¼, ¼). Each run begins with a rough one in PBEsol, which in a charged cell gives a BRMIX warning, as it starts from neutral atoms. Every run is a single point at a structure that r²SCAN relaxed in our DFT code, in a cell that a learned potential had quenched. A defect's structure is a minimum from a search about one site. It needn't be the lowest there, nor its charge the stable one. The cell has one defect for about 100 O, and a uniform background cancels any charge. Its O are matched to the perfect film's by the least movement, which also names any vacant site, and a distance from the defect is from the nearest of that site and its H. r²SCAN and LAK are meta-GGAs, and HSE06 is a screened hybrid. A quadrupole coupling, as NMR sees it, is C_Q = eQV_zz/h, where V_zz is the largest principal value in size of the electric field gradient at the nucleus, with the atoms at rest and no spin. η is that tensor's asymmetry, from 0 to 1, and near 1 the sign of C_Q means little. Q is 2.85783 for ²H, −25.58 for ¹⁷O, 772 for ¹¹⁵In, 107 for ⁷¹Ga and 122 for ⁶⁷Zn, in mb (Pyykkö, Mol. Phys. 116, 1328, 2018), the last good to 8%. The cores are frozen, so their polarisation is left out. The atoms described are any H, any hydroxyl's O, the nearest metal to any H on metal and, where electrons are trapped, the nearby metal or pair of metals whose spheres gain most s electrons in r²SCAN. Beside an H, those must also match the metals that hold the electrons in our DFT code. If that leaves no O or no metal, the most changed one is added, which is that within 4 Å whose 1s level the defect moves most, up or down. In, Ga and Zn count as bonded to O within 2.65, 2.35 and 2.5 Å, and to H within 2.45, 2.2 and 2.25, and H to O within 1.3.", "film's_making": "The film is modelled by 7 cubic, periodic and stoichiometric cells of 150 atoms, with no surface and no hydrogen of their own. A learned potential cooled each from a melt, at 30 K/ps from 1,900 to 700 K, at no pressure. Most compositions were cooled more slowly, but those like this one then tend to crystallise. 1 more of this film's cells was dropped for beginning to crystallise. r²SCAN relaxed the cells to zero pressure, though a cube keeps a shear stress of about 1 GPa, and aged them: it put a vacancy (neutral, and +2) or a proton at each O, or a hydride beside each metal atom, relaxed, undid that and relaxed again, and kept any form that was over 0.04 eV lower with no O–O or metal–metal bond. A wider search can still find lower ones. A sputtered or ALD film isn't made so, and its structure may differ.", "known_errors": "Against PySCF's r²SCAN with all electrons in 11 small molecules, the gradients at In, Ga and Zn were on average 10 to 12% too small with the usual potentials, and 2 to 4% with semicore ones, which free the next s and p shells. With either they were about 4% too small at O, and 3% too large at H. In four cells of amorphous InGaZnO₄, semicore potentials raised In's by 10%, Ga's by 9% and Zn's by 4%. No value here is corrected for that. In five defects' cells with the usual potentials, a cutoff of 600 eV or four k-points moved an element's in r²SCAN by under 1% on average. No larger cell was tried, and no second code has repeated a film.", "lab_check": "Against seven measured couplings of Zn, Ga and O in crystalline oxides and hydroxides, r²SCAN's median miss was 20%, which misses our bar of 15%, LAK's 20% and HSE06's 18%. r²SCAN's were 20 to 26% too small at three Ga, 43% at the one Zn, and up to 17% too large at three O. With semicore potentials, which we tried afterwards, its median miss was 18%. We found none at In or H, or in a film.", "series": "Quadrupole couplings: added H atoms in amorphous Ga–Zn oxide (Ga:Zn = 1:5)", "cell": {"name": "cell 2, site 72", "atoms_with_no_defect": "Ga12 Zn60 O78", "side_Å": 12.43, "film's_density_g/cm³": 5.27}, "charge": "−1", "hydrogen_is": "H on metal", "atoms_within_4_Å_of_the_defect_or_described_below,_by_their_numbers_in_this_cell,_xyz_in_Å": "H 150: 0.00 0.00 0.00; Ga 7: 0.38 1.56 0.14; Zn 23: 0.47 -1.67 -0.91; O 72: 1.71 -1.62 0.71; O 122: -0.12 -0.67 -2.51; O 85: -1.13 2.09 1.12; O 87: 2.00 1.67 0.97; Zn 15: -0.93 1.11 -2.38; O 132: 0.11 2.46 -1.42; Zn 66: 2.86 -0.03 0.72; Zn 41: -0.82 0.91 2.86; O 107: -2.58 1.13 -1.37; Ga 0: 0.86 -1.82 2.39; O 101: -0.80 -2.50 2.14; O 146: -1.11 -3.03 -1.15; O 96: 0.65 -0.24 3.40; Zn 35: -2.56 2.61 -0.19; Zn 52: -1.69 -1.78 -2.91; Zn 27: -3.68 -0.30 -1.08; O 123: 1.65 -3.19 -1.49; Zn 62: -1.17 -3.67 0.68; O 94: 3.80 -0.02 -1.04; O 106: -2.48 0.12 3.08", "about_this_form": ["This form came from a search for H on metal, which usually isn't the lowest at this charge: in r²SCAN a hydroxyl beside a metal–metal bond is often lower.", "The film doesn't go back once this defect is undone, so its changes include a lasting rearrangement."], "nuclei": [{"nucleus": "²H of atom 150", "is": "an H on metal", "neighbours_(and_how_many_O_each_metal_has)": "Ga at 1.61 Å (3 O), Zn at 1.96 Å (4 O); nearest O at 2.46 and 2.60 Å", "C_Q_MHz": {"r²SCAN": 0.074, "LAK": 0.077, "HSE06": 0.076}, "η": {"r²SCAN": 0.07, "LAK": 0.06, "HSE06": 0.08}}, {"nucleus": "¹⁷O of atom 72", "is": "the most changed O within 4 Å", "neighbours_(and_how_many_O_each_metal_has)": "Ga at 1.90 Å (4 O), Zn at 1.96 Å (4 O), Zn at 2.04 Å (4 O), Zn at 2.05 Å (4 O)", "from_the_defect_Å": 2.46, "in_the_perfect_film": "Ga at 1.85 Å (4 O), Zn at 1.91 Å (4 O), Zn at 1.93 Å (4 O)", "moved_from_there_Å": 1.23, "in_the_perfect_film_in_r²SCAN": {"C_Q_MHz": 3.53, "η": 0.02}, "C_Q_MHz": {"r²SCAN": 2.04, "LAK": 1.93, "HSE06": 2.07}, "η": {"r²SCAN": 0.86, "LAK": 0.9, "HSE06": 0.92}}, {"nucleus": "⁷¹Ga of atom 7", "is": "the nearest metal to an H on metal", "neighbours": "O at 1.83, 1.83 and 1.87 Å; H at 1.61 Å; nearest metal Zn at 2.89 Å", "from_the_defect_Å": 1.61, "in_the_perfect_film": "O at 1.79, 1.79, 1.86 and 1.95 Å; nearest metal Ga at 2.73 Å", "moved_from_there_Å": 0.97, "in_the_perfect_film_in_r²SCAN": {"C_Q_MHz": 29.7, "η": 0.71}, "C_Q_MHz": {"r²SCAN": 11.4, "LAK": 11.4, "HSE06": 12.0}, "η": {"r²SCAN": 0.55, "LAK": 0.55, "HSE06": 0.57}}], "other_atoms_within_4_Å": {"columns": "the atom (and its neighbours), its distance from the defect in Å, C_Q in MHz in the perfect film in r²SCAN, the same here in r²SCAN, LAK and HSE06, and η here in r²SCAN", "rows": ["Zn 23 (4 O and 1 H, was 4 O) 1.96 23.5 19.7 20.2 20.1 0.86", "O 122 (Zn4) 2.60 -1.32 1.97 1.89 1.96 0.65", "O 85 (Ga2Zn2) 2.63 -2.09 -2.82 -2.73 -2.89 0.58", "O 87 (GaZn2) 2.78 -3.60 -3.63 -3.42 -3.79 0.92", "Zn 15 (4 O) 2.79 -6.6 -7.6 -7.7 -8.0 0.56", "O 132 (GaZn2) 2.84 4.05 3.28 3.07 3.40 0.35", "Zn 66 (4 O) 2.95 18.5 -9.3 -9.4 -9.6 0.49", "Zn 41 (4 O) 3.11 26.9 30.4 31.0 30.9 0.51", "O 107 (Zn3) 3.13 4.44 4.46 4.09 4.59 0.47", "Ga 0 (4 O) 3.13 -12.2 -19.2 -19.1 -20.0 0.32", "O 101 (GaZn2) 3.39 4.55 4.94 4.51 5.15 0.36", "O 146 (Zn5) 3.43 -1.63 1.66 1.56 1.75 0.92", "O 96 (Ga2Zn) 3.46 5.34 5.40 5.01 5.61 0.52", "Zn 35 (4 O) 3.66 -16.1 -13.9 -14.0 -14.6 0.42", "Zn 52 (5 O) 3.81 16.6 18.0 18.4 18.6 0.42", "Zn 27 (3 O) 3.84 51.9 52.5 53.3 53.4 0.29", "O 123 (Zn4) 3.89 3.09 -2.46 -2.33 -2.55 0.84", "Zn 62 (4 O) 3.91 23.4 24.1 24.5 24.6 0.19", "O 94 (GaZn2) 3.94 -4.58 -4.41 -4.12 -4.61 0.97", "O 106 (Zn3) 3.96 4.31 4.45 3.96 4.67 0.53"]}, "run_times": ["r²SCAN ground state, with core levels and field gradients, in VASP, 2 runs (150 to 151 atoms): 481 to 541 s each on 16 vCPUs (AMD EPYC).", "LAK ground state, with core levels and field gradients, in VASP (151 atoms): 430 s on 16 vCPUs (Intel Xeon).", "HSE06 ground state, with core levels and field gradients, in VASP (151 atoms): 3,067 s on 16 vCPUs (AMD EPYC)."]}